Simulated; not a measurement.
{"formula": "Mg2Cu3Ge2", "space_group": "C2/m", "property": "optical response and colour of a metal", "method": {"name": "r²SCAN", "program": "dft", "known_error": "In our tests on 21 metals, its reflectance near 633 nm missed the measured one by 4 percentage points in the median, but by 19 to 28 in copper, TiN and AuAl₂, and in an earlier test by 38 in VN."}, "notes": ["The spectrum is that of independent particles, without local fields or spin–orbit coupling. The free electrons' damping isn't calculated, but taken as 0.1 eV. The transitions between bands are smeared by 0.1 eV, and their lifetimes, which would smooth peaks and dips, are left out.", "A reflectance is a flat surface's at normal incidence, and the colour is that of its mirror reflection in daylight. They and ε are means over polarisations. The film is free-standing and has that mean ε, and the sunlight is AM1.5G. The sphere is far smaller than the wavelength, and a value for a range is a mean over photon energy.", "r²SCAN puts the filled d bands of Cu too high, so any transitions from them begin too low, in a true metal by some tenths of an eV.", "The lowest plasmon is taken as the first energy at which ε₁ rises through zero with an ε₂ under 2, or under 5 if that zero is sharp. The strongest peak of energy loss can lie far higher. Over 8 eV ε₁ often grazes zero, so the plasmon can be many eV wide, and another zero could have counted. Its energy hasn't been tested against measurement."], "values": {"unscreened_plasma_energy_of_free_electrons_eV": 5.48, "least_unscreened_plasma_energy_over_polarisations_eV": 4.74, "polarisation_of_plasmon_and_onset": "in the direction in which the crystal conducts best", "lowest_plasmon_eV": 15.56, "interband_onset_eV": null, "reflectance_percent": {"450 nm": 57, "550 nm": 61, "633 nm": 64, "650 nm": 64}, "permittivity_at_633_nm": {"ε1": -8.1, "ε2": 23}, "interband_ε2": {"0.5 eV": 52, "0.75 eV": 43, "1 eV": 35, "1.25 eV": 26, "1.5 eV": 27, "2 eV": 22, "3 eV": 14, "5 eV": 6.6}, "plasmonic_quality_−ε1/ε2_at_633_nm": 0.35, "colour_CIELAB": {"L*": 82, "a*": 1, "b*": 3, "C*": 3}, "sunlight_absorbed_by_an_opaque_piece_percent": 36, "daylight_through_a_10_nm_film_percent": 22, "width_of_hyperbolic_range_eV": 0.0, "absorption_of_a_small_sphere_in_water_um2_per_um3": {"400 to 700 nm": 14, "700 to 1350 nm": 4.7}, "mean_interband_ε2_from_800_to_2500_nm": 35}, "structure": {"cell": {"a": 9.543, "b": 3.938, "c": 6.328, "beta": 113.96}, "sites": [["Mg", "4i", 0.366, 0, 0.2477], ["Cu", "2a", 0, 0, 0], ["Cu", "4i", 0.1077, 0, 0.4307], ["Ge", "4i", 0.3505, 0, 0.7859]], "relaxed_in": "r²SCAN", "starting_structure": "a calculated one from the Alexandria database"}, "ground_state": {"method": "r²SCAN", "program": "dft", "energy_above_hull_meV_per_atom": 101, "magnetic_order": "none"}, "notes_on_the_results": {"notes": ["The free electrons' plasma energy is 5.48 eV (6.1 at 43° from c, 5.5 along b and 4.7 at 20° from a). The plasmon is given for light polarised in the direction in which the crystal conducts best. With the transitions between bands, the lowest plasmon lies at 15.56 eV, where that polarisation's ε₁ rises through zero and ε₂, with the free electrons' part, is 0.49.", "For light polarised in the direction in which the crystal conducts best, the ε₂ of the transitions between bands is already over 1 at 0.3 eV, the lowest energy that is looked at, so no onset is given. A clear window, in which it stays under 1 just above the plasmon, is looked for only where the plasmon lies under 5 eV.", "At 633 nm, by axis, ε is −18 + 21i at 45° from a, −6.4 + 24i along b and 0.36 + 25i at 21° from c. Depending on the polarisation, the reflectance runs from 57 to 74%, a contrast of 17 points.", "The absorption of a small sphere of it in water has no strong, clear peak between 0.5 and 5 eV, but rises to 75 μm² per μm³ by 5 eV. The sphere's plasmon needs ε₁ near −3.5 and a small ε₂.", "From 1.20 eV to 2.40 eV, ε₁ is negative for one polarisation and positive for another. But to count as hyperbolic it has to be larger in size than ε₂ in both, and no such range is 0.05 eV wide. Within that stretch it comes nearest at 1.56 eV, where ε is −23 + 36i at 52° from a and 11 + 21i at 28° from c."]}, "run_times": {"this_property": ["r²SCAN single point with independent-particle optics (7 atoms, 525 k-points, 88 bands, k·p interpolation between the k-points): 2.7 min on 4 vCPUs (Intel Xeon)."]}}